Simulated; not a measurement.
{"subject": "A step of wet etching: the Sn–O bond of Sn(OH)₃–OSn(OH)₃, attacked in water by H₃PO₄, with 3 further water molecules", "context": "The cluster is a free molecule that stands for one site of SnO₂, with no lattice to hold it. A metal starts with at most four neighbours here, fewer than it has in many solids, and so may react far more easily than its film. Its levels include its uptake of water, which is taken to be fast, so they aren't like for like with a nonmetal's. It can take up only the case's own few waters, which it shares with any second metal, so it may still have too few. The etchant is met in hot phosphoric acid. Clusters and etchants are crossed systematically, so this needn't be a workable etch, and one step's rate isn't a film's etch rate.", "cluster_smiles": "[OH][Sn]([OH])([OH])[O:2][Sn:1]([OH])([OH])[OH]", "etchant_smiles": "[OH:3]P(O)(O)=O", "numbered_atoms": "1 is the centre, 2 leaves it, and 3 or an atom like it attacks. Protons on N, O, S and halogens are free to move, so the names are of the starting forms.", "total_charge": 0, "method": {"search": "A learned potential (OrbMol-v2), with a correction for the solvent that we fitted to DFT, searched at random for the complexes, intermediates and saddles, with protons passing directly or by way of the other molecules. It kept only paths on which the named etchant breaks the named bond, though a water may bind the centre too, and which leave the cluster's other bonds whole. So an attack by another of the molecules, on another bond or on a capping group may be faster. It also left out structures with a further bridge to a metal, which can be much lower. Most of that search ran on a quicker network that we taught to copy the potential, which then refined the lowest. A second search tried more of the waters on each metal, and other ways of sharing them and their protons, at the minima and saddles of the likelier paths, and a third did so again at those that then seemed to decide the barrier. DFT converged those that seemed clearly lower, and ωB97M-V chose among them. B3LYP-D4 binds each of a metal's ligands about 10 kJ/mol more weakly than ωB97M-V. That, and its liking for H₃O⁺, were then allowed for in choosing those forms, the paths and the side wells. All structures are closed shells, so no path by way of radicals, or of the solid's own electrons and holes, was searched.", "structures_and_vibrations": "B3LYP-D4 in PySCF, in a C-PCM continuum of water with SMD's radii (but at least 2 Å for metals), then converged the lowest candidates, followed each saddle downhill to both its ends by relaxations in short steps, and gave the vibrations, by differences of its forces. Its basis is def2-SVP on H to F, and def2-TZVP on heavier atoms without the main groups' f functions, with diffuse functions on N, chalcogens and halogens. Every structure, vibration and energy here is from DFT or beyond. ", "energies": "Final energies are single points by PySCF, in the def2-TZVPD basis with density fitting, in SMD's continuum of water at 25 °C, with SMD18's radii for Br and I and at least 2 Å for each metal. Elements past Kr have def2's scalar-relativistic core potentials, and there is no other relativity, no spin–orbit coupling and no counterpoise correction. The second continuum is C-PCM, with 1.2 times the van der Waals radii (1.32 Å for H, and at least 2.4 Å for metals) and no surface tensions. The values in a vacuum are on the same structures. There most ions with two or more negative charges don't bind their last electrons, which only the basis holds in. CCSD(T) is a composite estimate of its basis limit in a vacuum, with ωB97M-V's solvation energy added: Hartree–Fock in quadruple zeta, MP2's correlation extrapolated from triple and quadruple zeta (both by PySCF), and Psi4's DLPNO-CCSD(T) less its local MP2 in triple zeta, with its normal cut-offs, but for a tight one on pairs and looser ones on triples. The bases are jun-cc-pV(n+d)Z for H, B to F and Al to Cl, cc-pwCVnZ for the d block, and aug-cc-pwCVnZ less its highest diffuse shell for the heavier p block, with core potentials from Cu on. The d block's outer cores and the heavier p block's d shells are correlated, and other cores are frozen. On 14 small reactions of ours, the local approximation was 0.014 eV (0.6% of their mean size) from canonical CCSD(T) on average, and at most 0.04 eV (3%), and bound every complex a little too weakly.", "charges_and_bond_orders": "Charges, Wiberg's bond orders (both in intrinsic atomic orbitals) and frontier levels are ωB97M-V's in SMD. Atoms are numbered by their lines in that point's own structure, and angles are in degrees.", "free_energies": "A free energy adds to each method's energy the zero-point and thermal terms of a rigid rotor and harmonic oscillator, with Grimme's free-rotor entropy for soft modes, at 1 mol/L. Each state is the lowest arrangement that was found for it, with no symmetry number or entropy of conformers, so values are for one bond. Changes of conformer and of hydrogen bonds, the moves of protons away from an intermediate's centre or within the reactants' and products' complexes, and a metal's uptake of water are all taken to be fast.", "barriers_and_rates": "The barrier is the largest rise in free energy along the path, from the separate reactants, their complex, or any intermediate that is reached before that rise's top. B3LYP-D4, with estimated thermal terms, judges which minima off the path are so reached. But where such a minimum seemed deep enough to raise the barrier, and its way in lay within about 30 kJ/mol of that top, ωB97M-V at 25 °C settles it for all methods. Every method's barrier is along the path that is lowest by ωB97M-V, which needn't be its own lowest. Rates are Eyring's, with no tunnelling or recrossing. The continuum is that of pure water at 25 °C at every temperature, which is a rough stand-in for a hot or concentrated bath, and its own entropy is counted in the energy. Bringing molecules together costs a gas's entropy here, so a barrier from the separate reactants probably grows too fast with temperature, by roughly 15 kJ/mol in 100 K, and these rates give no reliable activation energy."}, "known_errors": "These calculations missed their check against measurements, in every method. On 31 measured rates of molecules in water, ωB97M-V's barriers are 13 kJ/mol (17%) off on average, which is over a hundredfold in rate. It orders 49 of 53 clearly different pairs of molecules' rates rightly, but its differences are about as far off as the measured ones are large. Against 19 etch rates of Si, Ge and their compounds, each taken as one site's barrier, it's 27 kJ/mol (30%) off, and orders only 16 of 21 clear pairs rightly, so it doesn't predict selectivities. Its 22 activation energies are 30 kJ/mol (51%) too low on average. No molecule tested an oxidation, fluoride's attack on Si, or any bond of Si or Ge but Si–O, and nothing tested HfO₂, ZrO₂, a low-k film or any III–V compound but AlN. For metals, ωB97M-V's barriers are 15 kJ/mol (29%) too low on average for eight exchanges on dissolved Al and Ga. Against nine etch rates of metals' oxides they are 44 (54%) too low, and order only 8 of 14 clear pairs rightly. In our own tests, three new searches in place of the one, with an earlier and less thorough way of following them up, moved 102 barriers by 4 kJ/mol (6%) on average, 13 of them by over 10, and by at most 26. Converging and vibrating the structures again in a triple-zeta basis on every atom moved 21 smaller cases' barriers by 1.2 kJ/mol (1.4%) on average, and by at most 4. The forces leave out the grid's response. Adding it, on a finer grid, moved 34 structures' free energies by 0.3 kJ/mol on average (0.4% of a typical barrier), and by at most 3.", "separate_reactants": {"about": "The zero of every level is the cluster alone at 1 mol/L, and the etchant together with its waters at 1 mol/L, each in the continuum. Its metal has taken up no more water there, so the other levels include any that it then binds.", "cluster": {"centre": "Sn6", "centre's_charge": 2.04, "centre's_neighbours": [{"atoms": "Sn6–O5", "group": "O(Sn), which leaves", "length_ang": 1.967, "bond_order": 0.71, "charge": -1.03, "hydrogen_bonds_accepted": 0}, {"atoms": "Sn6–O7", "group": "OH", "length_ang": 1.975, "bond_order": 0.72, "charge": -0.91, "hydrogen_bonds_accepted": 0, "angle_from_the_leaving_atom": 105}, {"atoms": "Sn6–O8", "group": "OH", "length_ang": 1.995, "bond_order": 0.66, "charge": -0.9, "hydrogen_bonds_accepted": 1, "angle_from_the_leaving_atom": 103}, {"atoms": "Sn6–O9", "group": "OH", "length_ang": 1.979, "bond_order": 0.71, "charge": -0.91, "hydrogen_bonds_accepted": 0, "angle_from_the_leaving_atom": 114}], "highest_filled_eV": -11.376, "lowest_empty_eV": -0.592}, "etchant_with_its_waters": {"molecules": "H₃PO₄ + 3 H₂O", "highest_filled_eV": -11.023, "imaginary_modes_counted_as_real_per_cm": ["14i"]}}, "mechanism": "binding first: the metal takes a new group, beside its waters or in place of one, and the bond breaks afterwards", "lowest_path_found": [{"point": "the reactants' complex", "molecules": "Sn₂H₁₂O₁₀ + H₃PO₄", "free_energy_at_25_C_kJ_per_mol": {"ωB97M-V": -79.6, "PBE0-D3(BJ)": -72.3, "r²SCAN-D4": -95.1, "LC-ωPBE-D3(BJ)": -79.3, "ωB97M-V in C-PCM": -76.9}, "energy_without_thermal_terms_by_ωB97M-V_kJ_per_mol": -171.4, "centre": "Sn6", "centre's_charge": 1.98, "centre's_neighbours": [{"atoms": "Sn6–O5", "group": "OH(Sn), which leaves", "length_ang": 2.129, "bond_order": 0.43, "charge": -0.85, "hydrogen_bonds_accepted": 0}, {"atoms": "Sn6–O7", "group": "OH", "length_ang": 2.014, "bond_order": 0.63, "charge": -0.95, "hydrogen_bonds_accepted": 0, "angle_from_the_leaving_atom": 93}, {"atoms": "Sn6–O8", "group": "OH", "length_ang": 2.066, "bond_order": 0.52, "charge": -0.87, "hydrogen_bonds_accepted": 1, "angle_from_the_leaving_atom": 88}, {"atoms": "Sn6–O9", "group": "OH₂", "length_ang": 2.203, "bond_order": 0.34, "charge": -0.71, "hydrogen_bonds_accepted": 0, "angle_from_the_leaving_atom": 86}, {"atoms": "Sn6–O16", "group": "OH₂", "length_ang": 2.192, "bond_order": 0.34, "charge": -0.72, "hydrogen_bonds_accepted": 0, "angle_from_the_leaving_atom": 83}, {"atoms": "Sn6–O17", "group": "OH", "length_ang": 2.012, "bond_order": 0.63, "charge": -0.95, "hydrogen_bonds_accepted": 0, "angle_from_the_leaving_atom": 167}]}, {"point": "saddle 1", "what": "Between the two ends of its descents, Sn6–O14 forms and H30 moves from O14 to O16.", "unstable_mode_per_cm": "30i", "that_mode_mostly_changes": ["Sn6–O14"], "free_energy_at_25_C_kJ_per_mol": {"ωB97M-V": -67.4, "PBE0-D3(BJ)": -58.1, "r²SCAN-D4": -82.8, "LC-ωPBE-D3(BJ)": -68.5, "ωB97M-V in C-PCM": -73.5}, "energy_without_thermal_terms_by_ωB97M-V_kJ_per_mol": -151.6, "centre": "Sn6", "centre's_charge": 1.99, "centre's_neighbours": [{"atoms": "Sn6–O5", "group": "OH(Sn), which leaves", "length_ang": 2.071, "bond_order": 0.48, "charge": -0.84, "hydrogen_bonds_accepted": 0}, {"atoms": "Sn6–O1", "group": "OH₂", "length_ang": 2.182, "bond_order": 0.37, "charge": -0.73, "hydrogen_bonds_accepted": 0, "angle_from_the_leaving_atom": 84}, {"atoms": "Sn6–O7", "group": "OH", "length_ang": 1.987, "bond_order": 0.68, "charge": -0.93, "hydrogen_bonds_accepted": 0, "angle_from_the_leaving_atom": 138}, {"atoms": "Sn6–O8", "group": "OH", "length_ang": 2.041, "bond_order": 0.56, "charge": -0.87, "hydrogen_bonds_accepted": 1, "angle_from_the_leaving_atom": 89}, {"atoms": "Sn6–O9", "group": "OH", "length_ang": 1.986, "bond_order": 0.69, "charge": -0.93, "hydrogen_bonds_accepted": 0, "angle_from_the_leaving_atom": 107}, {"atoms": "Sn6–O14", "group": "OH(P)", "length_ang": 2.955, "bond_order": 0.07, "charge": -0.89, "hydrogen_bonds_accepted": 0, "angle_from_the_leaving_atom": 73}], "other_changing_bonds": [{"atoms": "O14–H30", "length_ang": 1.059, "bond_order": 0.59}, {"atoms": "O16–H30", "length_ang": 1.429, "bond_order": 0.24}]}, {"point": "intermediate 1", "what": "an intermediate with the bond whole, and a new group other than water on the metal", "molecules": "Sn₂H₁₅PO₁₄", "free_energy_at_25_C_kJ_per_mol": {"ωB97M-V": -120.8, "PBE0-D3(BJ)": -101.2, "r²SCAN-D4": -131.1, "LC-ωPBE-D3(BJ)": -117.9, "ωB97M-V in C-PCM": -127.0}, "energy_without_thermal_terms_by_ωB97M-V_kJ_per_mol": -216.7, "centre": "Sn6", "centre's_charge": 1.96, "centre's_neighbours": [{"atoms": "Sn6–O5", "group": "OH(Sn), which leaves", "length_ang": 2.135, "bond_order": 0.39, "charge": -0.85, "hydrogen_bonds_accepted": 0}, {"atoms": "Sn6–O7", "group": "OH", "length_ang": 2.019, "bond_order": 0.62, "charge": -0.96, "hydrogen_bonds_accepted": 0, "angle_from_the_leaving_atom": 171}, {"atoms": "Sn6–O8", "group": "OH", "length_ang": 2.055, "bond_order": 0.53, "charge": -0.89, "hydrogen_bonds_accepted": 1, "angle_from_the_leaving_atom": 81}, {"atoms": "Sn6–O9", "group": "OH", "length_ang": 2.02, "bond_order": 0.61, "charge": -0.96, "hydrogen_bonds_accepted": 0, "angle_from_the_leaving_atom": 90}, {"atoms": "Sn6–O14", "group": "O(P)", "length_ang": 2.124, "bond_order": 0.41, "charge": -1.0, "hydrogen_bonds_accepted": 0, "angle_from_the_leaving_atom": 84}, {"atoms": "Sn6–O17", "group": "OH₂", "length_ang": 2.217, "bond_order": 0.33, "charge": -0.72, "hydrogen_bonds_accepted": 0, "angle_from_the_leaving_atom": 89}]}, {"point": "saddle 2", "what": "Between the two ends of its descents, Sn6–O5 breaks.", "unstable_mode_per_cm": "69i", "that_mode_mostly_changes": ["O5–Sn6"], "free_energy_at_25_C_kJ_per_mol": {"ωB97M-V": -71.4, "PBE0-D3(BJ)": -59.8, "r²SCAN-D4": -83.3, "LC-ωPBE-D3(BJ)": -72.4, "ωB97M-V in C-PCM": -65.8}, "energy_without_thermal_terms_by_ωB97M-V_kJ_per_mol": -158.3, "centre": "Sn6", "centre's_charge": 2.0, "centre's_neighbours": [{"atoms": "Sn6–O5", "group": "OH(Sn), which leaves", "length_ang": 3.432, "bond_order": 0, "charge": -0.86, "hydrogen_bonds_accepted": 1}, {"atoms": "Sn6–O7", "group": "OH", "length_ang": 1.986, "bond_order": 0.69, "charge": -0.93, "hydrogen_bonds_accepted": 0, "angle_from_the_leaving_atom": 172}, {"atoms": "Sn6–O9", "group": "OH₂", "length_ang": 2.169, "bond_order": 0.37, "charge": -0.72, "hydrogen_bonds_accepted": 0, "angle_from_the_leaving_atom": 84}, {"atoms": "Sn6–O14", "group": "O(P)", "length_ang": 2.033, "bond_order": 0.52, "charge": -1.0, "hydrogen_bonds_accepted": 0, "angle_from_the_leaving_atom": 77}, {"atoms": "Sn6–O15", "group": "OH", "length_ang": 2.02, "bond_order": 0.59, "charge": -0.86, "hydrogen_bonds_accepted": 1, "angle_from_the_leaving_atom": 66}, {"atoms": "Sn6–O17", "group": "OH", "length_ang": 2.008, "bond_order": 0.65, "charge": -0.94, "hydrogen_bonds_accepted": 0, "angle_from_the_leaving_atom": 81}]}, {"point": "the products' complex", "molecules": "SnH₁₀PO₉⁺ + SnH₅O₅⁻", "free_energy_at_25_C_kJ_per_mol": {"ωB97M-V": -94.2, "PBE0-D3(BJ)": -85.5, "r²SCAN-D4": -114.6, "LC-ωPBE-D3(BJ)": -96.2, "ωB97M-V in C-PCM": -109.0}, "energy_without_thermal_terms_by_ωB97M-V_kJ_per_mol": -183.8, "centre": "Sn6", "centre's_charge": 1.98, "centre's_neighbours": [{"atoms": "Sn6–O5", "group": "OH(Sn), which leaves", "length_ang": 5.029, "bond_order": 0, "charge": -0.88, "hydrogen_bonds_accepted": 1}, {"atoms": "Sn6–O7", "group": "OH", "length_ang": 2.006, "bond_order": 0.64, "charge": -0.95, "hydrogen_bonds_accepted": 0}, {"atoms": "Sn6–O8", "group": "OH₂", "length_ang": 2.201, "bond_order": 0.34, "charge": -0.71, "hydrogen_bonds_accepted": 0}, {"atoms": "Sn6–O9", "group": "OH₂", "length_ang": 2.143, "bond_order": 0.39, "charge": -0.73, "hydrogen_bonds_accepted": 0}, {"atoms": "Sn6–O10", "group": "O(P)", "length_ang": 2.105, "bond_order": 0.43, "charge": -0.98, "hydrogen_bonds_accepted": 0}, {"atoms": "Sn6–O15", "group": "OH", "length_ang": 2.006, "bond_order": 0.64, "charge": -0.94, "hydrogen_bonds_accepted": 0}, {"atoms": "Sn6–O17", "group": "OH₂", "length_ang": 2.127, "bond_order": 0.4, "charge": -0.73, "hydrogen_bonds_accepted": 0}]}], "barrier": {"at_25_C_kJ_per_mol": {"ωB97M-V": 49.4, "PBE0-D3(BJ)": 41.3, "r²SCAN-D4": 47.9, "LC-ωPBE-D3(BJ)": 45.5, "ωB97M-V in C-PCM": 61.2}, "range_over_the_methods_kJ_per_mol": 19.9, "that_range_as_percent_of_ωB97M-V's_barrier": 40, "by_ωB97M-V_it_runs": "from intermediate 1 to saddle 2", "its_parts_by_ωB97M-V_kJ_per_mol": {"energy_in_a_vacuum": 163.7, "the_continuum": -105.2, "zero_point_energy": -6.4, "thermal_enthalpy": 0.7, "minus_T_times_entropy": -3.4}, "the_same_rise_by_the_structures'_B3LYP-D4_kJ_per_mol": 38.9}, "rates": [{"celsius": 25, "barrier_by_ωB97M-V_kJ_per_mol": 49.4, "log10_of_the_rate_per_second_with_1_mol_per_L_of_etchant": {"ωB97M-V": 4.1, "PBE0-D3(BJ)": 5.6, "r²SCAN-D4": 4.4, "LC-ωPBE-D3(BJ)": 4.8, "ωB97M-V in C-PCM": 2.1}}, {"celsius": 80, "barrier_by_ωB97M-V_kJ_per_mol": 49.3, "log10_of_the_rate_per_second_with_1_mol_per_L_of_etchant": {"ωB97M-V": 5.6, "PBE0-D3(BJ)": 6.8, "r²SCAN-D4": 5.8, "LC-ωPBE-D3(BJ)": 6.1, "ωB97M-V in C-PCM": 3.8}}, {"celsius": 160, "barrier_by_ωB97M-V_kJ_per_mol": 49.4, "log10_of_the_rate_per_second_with_1_mol_per_L_of_etchant": {"ωB97M-V": 7.0, "PBE0-D3(BJ)": 8.0, "r²SCAN-D4": 7.2, "LC-ωPBE-D3(BJ)": 7.5, "ωB97M-V in C-PCM": 5.6}}], "other_minima": [{"point": "intermediate 2", "what": "an intermediate with the bond whole, and a new group other than water on the metal", "molecules": "Sn₂H₁₅PO₁₄", "free_energy_at_25_C_kJ_per_mol": {"ωB97M-V": -102.1, "PBE0-D3(BJ)": -84.3, "r²SCAN-D4": -115.5, "LC-ωPBE-D3(BJ)": -100.8, "ωB97M-V in C-PCM": -108.5}, "energy_without_thermal_terms_by_ωB97M-V_kJ_per_mol": -190.4, "centre": "Sn6", "centre's_charge": 1.94, "centre's_neighbours": [{"atoms": "Sn6–O5", "group": "O(Sn), which leaves", "length_ang": 2.034, "bond_order": 0.55, "charge": -1.01, "hydrogen_bonds_accepted": 1}, {"atoms": "Sn6–O7", "group": "OH", "length_ang": 2.071, "bond_order": 0.5, "charge": -0.87, "hydrogen_bonds_accepted": 1, "angle_from_the_leaving_atom": 98}, {"atoms": "Sn6–O8", "group": "OH", "length_ang": 2.017, "bond_order": 0.62, "charge": -0.95, "hydrogen_bonds_accepted": 0, "angle_from_the_leaving_atom": 163}, {"atoms": "Sn6–O12", "group": "O(P)", "length_ang": 2.109, "bond_order": 0.44, "charge": -1.01, "hydrogen_bonds_accepted": 0, "angle_from_the_leaving_atom": 87}, {"atoms": "Sn6–O15", "group": "OH₂", "length_ang": 2.286, "bond_order": 0.27, "charge": -0.7, "hydrogen_bonds_accepted": 0, "angle_from_the_leaving_atom": 80}, {"atoms": "Sn6–O17", "group": "OH", "length_ang": 2.069, "bond_order": 0.51, "charge": -0.89, "hydrogen_bonds_accepted": 1, "angle_from_the_leaving_atom": 87}]}], "ways_into_side_wells": [{"from": "intermediate 1", "to": "intermediate 2", "point": "saddle 3", "what": "Between the two ends of its descents, H26 moves from O5 to O13.", "unstable_mode_per_cm": "680i", "that_mode_mostly_changes": ["O5–H26", "O13–H26"], "free_energy_at_25_C_kJ_per_mol": {"ωB97M-V": -99.8, "PBE0-D3(BJ)": -85.6, "r²SCAN-D4": -118.3, "LC-ωPBE-D3(BJ)": -99.1, "ωB97M-V in C-PCM": -99.4}, "energy_without_thermal_terms_by_ωB97M-V_kJ_per_mol": -187.9, "centre": "Sn6", "centre's_charge": 1.96, "centre's_neighbours": [{"atoms": "Sn6–O5", "group": "O(Sn), which leaves", "length_ang": 2.044, "bond_order": 0.55, "charge": -0.96, "hydrogen_bonds_accepted": 1}, {"atoms": "Sn6–O7", "group": "OH", "length_ang": 2.002, "bond_order": 0.65, "charge": -0.94, "hydrogen_bonds_accepted": 0, "angle_from_the_leaving_atom": 170}, {"atoms": "Sn6–O8", "group": "OH", "length_ang": 2.048, "bond_order": 0.55, "charge": -0.88, "hydrogen_bonds_accepted": 1, "angle_from_the_leaving_atom": 87}, {"atoms": "Sn6–O9", "group": "OH₂", "length_ang": 2.227, "bond_order": 0.31, "charge": -0.69, "hydrogen_bonds_accepted": 0, "angle_from_the_leaving_atom": 84}, {"atoms": "Sn6–O14", "group": "O(P)", "length_ang": 2.089, "bond_order": 0.47, "charge": -1.01, "hydrogen_bonds_accepted": 0, "angle_from_the_leaving_atom": 88}, {"atoms": "Sn6–O17", "group": "OH₂", "length_ang": 2.196, "bond_order": 0.34, "charge": -0.72, "hydrogen_bonds_accepted": 0, "angle_from_the_leaving_atom": 95}], "other_changing_bonds": [{"atoms": "O5–H26", "length_ang": 1.282, "bond_order": 0.35}, {"atoms": "O13–H26", "length_ang": 1.15, "bond_order": 0.48}], "other_imaginary_modes_counted_as_real_per_cm": ["49i"]}], "net_reaction": {"about": "That bond's reaction with the neutral reagent, between separate molecules in the continuum with no explicit water, each at 1 mol/L but for water, which is pure. Against eight measured equilibria, ωB97M-V's net reactions are 28 kJ/mol (109%) too favourable for the four in which HF replaces a borate's OH, and 6 (47%) off on average for the rest.", "smiles": "O=P(O)(O)O + [OH][Sn]([OH])([OH])[O][Sn]([OH])([OH])[OH] >> O=P(O)(O)[O][Sn]([OH])([OH])[OH] + [OH][Sn]([OH])([OH])[OH]", "free_energy_at_25_C_kJ_per_mol": {"ωB97M-V": -15.8, "PBE0-D3(BJ)": -16.9, "r²SCAN-D4": -14.6, "LC-ωPBE-D3(BJ)": -17.3, "CCSD(T)": -12.1, "ωB97M-V in C-PCM": -7.7}, "energy_without_thermal_terms_by_ωB97M-V_kJ_per_mol": -6.9}, "other_saddles_or_held_points": {"about": "These are the structures' own B3LYP-D4 energies, with no thermal terms, above the reactants' complex. None is on the paths above.", "list": [{"between": ["the reactants' complex", "an intermediate with the bond whole, and a new group other than water on the metal"], "is_a_saddle": true, "energy_kJ_per_mol": 19.6, "changing_bonds_ang": ["Sn–O 3.06"]}, {"between": ["intermediate 1", "an intermediate with the bond whole, and a new group other than water on the metal"], "is_a_saddle": true, "energy_kJ_per_mol": 29.5, "changing_bonds_ang": ["O–H 1.22", "O–H 1.20"]}, {"between": ["the reactants' complex", "intermediate 2"], "is_a_saddle": true, "energy_kJ_per_mol": 53.1, "changing_bonds_ang": ["Sn–O 3.51"]}]}, "starts_in_the_search": 9875, "doubts": ["Some of these results are doubtful; see the notes after them."], "series": ["M(OH)₃–OM(OH)₃, in which what changes is the element M", "Sn(OH)₃ bound to a metal through O, in which what changes is the group that leaves", "Sn(OH)₃–OSn(OH)₃ with each etchant"], "structures_ang": {"the separate cluster": ["O -0.421 2.334 -2.634", "Sn 0.180 0.632 -1.827", "O -1.184 -0.805 -1.900", "O 1.748 0.266 -2.974", "O 0.705 0.895 0.064", "Sn 0.072 -0.106 1.635", "O -0.636 1.274 2.857", "O -1.339 -1.302 0.886", "O 1.493 -1.067 2.622", "H -1.204 2.687 -2.177", "H -1.347 -1.128 -0.982", "H 2.152 -0.593 -2.761", "H -0.697 0.946 3.771", "H -1.331 -2.187 1.290", "H 1.810 -1.846 2.132"], "the reactants' complex": ["O -0.463 -1.370 2.578", "Sn 0.041 0.500 2.022", "O 1.873 1.325 2.043", "O -1.364 1.265 0.760", "O 0.786 -0.441 0.254", "Sn 1.468 0.255 -1.639", "O 3.023 -1.025 -1.674", "O 0.015 -0.924 -2.515", "O -0.110 1.782 -1.464", "O -3.576 -2.889 -0.950", "P -2.537 -2.076 -0.280", "O -2.485 -2.383 1.263", "O -1.064 -2.328 -0.767", "O -2.846 -0.541 -0.484", "O -0.496 1.480 3.700", "O 2.591 1.673 -0.399", "O 2.007 1.324 -3.256", "H -0.676 -1.405 3.526", "H 1.954 2.033 2.704", "H -1.921 1.945 1.174", "H 2.932 -1.704 -0.986", "H 0.372 -1.446 -3.250", "H -0.679 1.672 -0.637", "H -2.270 0.122 0.006", "H -0.716 1.784 -2.224", "H -0.692 -1.777 -1.586", "H 0.276 -1.265 0.103", "H -1.397 1.242 3.973", "H 2.372 1.636 0.595", "H 2.497 2.599 -0.681", "H -1.700 -1.991 1.773", "H 2.785 0.928 -3.682"], "saddle 1": ["O 2.317 -1.007 -1.130", "Sn -0.813 0.757 -1.589", "O -2.267 1.200 -0.230", "O 0.926 0.454 -2.632", "O 0.558 0.851 0.098", "Sn 1.944 -0.436 0.943", "O 2.093 -2.367 1.390", "O 1.318 0.140 2.798", "O 3.678 0.527 1.011", "O -2.824 -0.496 1.582", "P -1.782 -1.484 2.217", "O -2.479 -2.683 2.743", "O -1.008 -0.742 3.368", "O -0.684 -1.775 1.125", "O -1.871 1.097 -3.271", "O -1.203 -1.232 -1.243", "O -0.315 2.966 -1.571", "H 2.140 -1.949 -1.297", "H -2.252 2.125 0.060", "H 1.793 -0.457 -1.842", "H 0.756 0.139 -3.534", "H 1.374 1.102 2.924", "H 4.170 0.436 0.178", "H -2.525 0.208 0.894", "H -2.816 1.184 -3.066", "H -0.355 3.384 -2.450", "H -0.090 -0.344 3.135", "H 1.186 -2.698 1.516", "H -0.710 -1.811 -1.846", "H -0.934 -1.599 0.111", "H 0.113 1.330 0.820", "H 0.564 3.179 -1.211"], "intermediate 1": ["O -1.720 -2.279 -0.334", "Sn -1.637 -0.658 1.165", "O -1.858 0.611 -0.447", "O -3.618 -0.565 1.492", "O 0.427 -0.565 0.733", "Sn 1.841 0.951 0.225", "O 2.926 2.527 -0.422", "O 1.334 1.620 2.100", "O 3.348 -0.257 0.816", "O -0.632 0.015 -2.676", "P 0.707 -0.787 -2.434", "O 1.324 -0.927 -3.892", "O 0.429 -2.119 -1.804", "O 1.731 0.097 -1.717", "O -1.313 -1.996 2.636", "O -1.132 1.030 2.458", "O 0.155 2.223 -0.452", "H -1.779 -3.166 0.061", "H -2.768 0.932 -0.545", "H -3.861 -1.080 2.278", "H 0.869 -1.574 -4.459", "H 1.541 2.561 2.214", "H 3.768 -0.679 0.050", "H -1.172 0.199 -1.840", "H -0.910 -2.284 -0.947", "H 0.771 -1.429 0.450", "H -0.365 -2.164 2.750", "H 3.872 2.329 -0.342", "H -1.691 1.815 2.330", "H -0.147 1.338 2.364", "H 0.283 2.563 -1.353", "H -0.721 1.717 -0.459"], "saddle 2": ["O -0.413 1.828 0.345", "Sn 1.314 1.030 1.182", "O 1.333 2.133 2.866", "O 0.101 -0.325 2.414", "O 1.349 -0.485 -0.173", "Sn -1.859 -1.541 -0.783", "O -3.795 -1.959 -0.932", "O 2.998 -0.160 2.158", "O -2.413 0.264 0.285", "O -0.270 1.993 -2.262", "P -0.361 0.577 -2.963", "O -0.555 0.740 -4.423", "O 0.982 -0.190 -2.659", "O -1.520 -0.185 -2.259", "O -1.151 -2.097 1.026", "O 2.640 2.171 0.171", "O -0.871 -3.021 -1.714", "H -0.635 2.691 0.731", "H 1.837 2.950 2.721", "H -0.423 -1.026 1.888", "H -3.934 -2.804 -1.390", "H 3.677 -0.479 1.538", "H -1.629 0.934 0.354", "H 3.476 0.328 2.852", "H 1.236 -1.377 0.191", "H 1.164 -0.334 -1.658", "H -2.720 0.102 1.194", "H -0.523 0.122 3.010", "H -0.314 1.969 -1.251", "H 2.692 1.894 -0.758", "H -0.797 -2.837 -2.664", "H -0.619 -2.908 0.962"], "the products' complex": ["O -1.234 -1.665 1.593", "Sn 0.251 -0.426 2.279", "O 1.584 -1.516 1.147", "O 0.655 -1.154 4.104", "O -1.210 0.965 2.695", "Sn -0.262 -0.525 -2.014", "O 0.226 -1.780 -3.501", "O 0.541 1.197 -3.126", "O 1.711 -0.911 -1.273", "O -0.257 0.687 -0.294", "P -0.451 2.238 -0.226", "O -1.702 2.481 0.694", "O 0.818 2.804 0.505", "O -0.631 2.895 -1.555", "O -2.122 -0.009 -2.562", "O 1.606 1.110 2.223", "O -1.053 -2.113 -0.840", "H -2.115 -1.324 1.818", "H 1.368 -2.463 1.172", "H -0.051 -1.747 4.407", "H -0.432 -1.731 -4.213", "H 0.177 2.023 -2.672", "H 2.180 -1.615 -1.753", "H 1.700 -1.174 -0.249", "H -1.616 1.914 1.549", "H 1.199 2.169 1.227", "H -2.222 0.954 -2.636", "H -0.914 1.555 3.408", "H 1.511 1.274 -3.132", "H 2.488 0.785 1.981", "H -1.150 -1.938 0.202", "H -0.594 -2.962 -0.957"], "intermediate 2": ["O 2.156 0.790 1.548", "Sn -0.005 0.421 1.807", "O -0.239 2.382 0.908", "O 0.085 1.167 3.660", "O 0.194 -0.608 0.123", "Sn 0.677 0.055 -1.739", "O 0.030 2.012 -1.540", "O 1.157 0.119 -3.696", "O 0.511 -1.545 2.746", "O -3.002 -0.057 -0.587", "P -2.376 -1.198 -1.497", "O -1.242 -0.575 -2.349", "O -1.699 -2.221 -0.486", "O -3.430 -1.855 -2.311", "O 1.344 -2.125 -1.909", "O -2.013 0.081 1.827", "O 2.540 0.521 -0.970", "H 2.402 0.746 0.544", "H -1.091 2.799 1.125", "H 0.932 1.610 3.829", "H -0.795 2.161 -2.028", "H 2.076 0.413 -3.806", "H 0.253 -2.327 2.226", "H 0.861 -2.732 -1.321", "H 0.173 -1.686 3.649", "H -0.900 -1.742 -0.075", "H 1.245 -2.486 -2.807", "H -0.178 2.315 -0.144", "H -2.625 0.026 0.354", "H -2.492 0.645 2.455", "H 2.485 1.634 1.899", "H 2.964 1.260 -1.435"], "saddle 3": ["O -1.902 -2.299 -0.599", "Sn -1.627 -0.675 0.944", "O -1.914 0.620 -0.656", "O -3.607 -0.590 1.308", "O 0.367 -0.631 0.417", "Sn 1.601 0.956 0.053", "O 3.031 2.280 -0.410", "O 1.299 1.497 2.005", "O 3.211 -0.490 0.581", "O -0.642 -0.078 -2.918", "P 0.796 -0.722 -2.671", "O 1.355 -1.163 -3.973", "O 0.586 -1.889 -1.637", "O 1.669 0.346 -1.943", "O -1.304 -2.070 2.369", "O -1.199 0.972 2.336", "O -0.020 2.321 -0.523", "H -2.032 -3.183 -0.213", "H -2.841 0.886 -0.766", "H -3.836 -1.128 2.083", "H 2.937 -1.425 0.583", "H 1.588 2.405 2.190", "H 4.011 -0.439 0.028", "H -1.150 0.163 -2.087", "H -1.103 -2.364 -1.180", "H 0.526 -1.396 -0.600", "H -0.360 -2.287 2.418", "H 3.271 2.813 0.364", "H -1.748 1.764 2.205", "H -0.219 1.272 2.290", "H 0.136 2.760 -1.376", "H -0.881 1.776 -0.622"]}, "notes_on_the_results": {"doubts": ["For saddle 1: the surface is so flat that the vibrations don't confirm it as a saddle."]}, "run_times": ["search by a learned potential (OrbMol-v2) plus a model of solvation (32 atoms): 919 s on 32 vCPUs (AMD EPYC).", "convergence of saddles, with the descents to their ends, by B3LYP-D4 in C-PCM water, in PySCF, 11 runs (32 atoms): 1,020 to 3,372 s each on 16 vCPUs (AMD EPYC, Intel Xeon).", "relaxation of the lowest candidates by B3LYP-D4 in C-PCM water, in PySCF, 8 runs (32 atoms): 383 to 958 s each on 16 vCPUs (AMD EPYC, Intel Xeon).", "search by a learned potential (OrbMol-v2) plus a model of solvation, 6 runs (14 to 32 atoms): 139 to 2,577 s each on 16 vCPUs (AMD EPYC, Intel Xeon).", "vibrations by B3LYP-D4 in C-PCM water, in PySCF, 8 runs (32 atoms): 1,189 to 2,583 s each on 32 vCPUs (AMD EPYC, Intel Xeon).", "def2-TZVPD single points in PySCF, in four functionals in SMD water, and in ωB97M-V also in C-PCM and a vacuum, 11 runs (32 atoms): 1,383 to 1,948 s each on 8 vCPUs (AMD EPYC, Intel Xeon).", "relaxation of the lowest candidates by B3LYP-D4 in C-PCM water, in PySCF, 2 runs (14 to 15 atoms): 271 to 288 s each on 8 vCPUs (AMD EPYC).", "vibrations by B3LYP-D4 in C-PCM water, in PySCF, 4 runs (14 to 17 atoms): 212 to 254 s each on 16 vCPUs (AMD EPYC, Intel Xeon).", "relaxation of the lowest candidates by B3LYP-D4 in C-PCM water, in PySCF, 4 runs (8 to 17 atoms): 66 to 276 s each on 4 vCPUs (AMD EPYC, Intel Xeon).", "def2-TZVPD single points in PySCF, in four functionals in SMD water, and in ωB97M-V also in C-PCM and a vacuum, 6 runs (8 to 17 atoms): 89 to 378 s each on 4 vCPUs (AMD EPYC, Intel Xeon).", "search by a learned potential (OrbMol-v2) plus a model of solvation, 2 runs (8 to 9 atoms): 143 to 161 s each on 4 vCPUs (AMD EPYC).", "vibrations by B3LYP-D4 in C-PCM water, in PySCF, 2 runs (8 to 9 atoms): 79 to 149 s each on 4 vCPUs (AMD EPYC, Intel Xeon)."]}